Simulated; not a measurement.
{"material": "amorphous Ge₁₄Sb₁₄As₈Te₆₄", "family": "selector and phase-change alloys", "design": {"base": "Te", "second": "Ge", "second_percent": 14, "third": "Sb", "third_percent": 14, "fourth": "As", "fourth_percent": 8}, "nominal_atomic_percent": {"As": 8.0, "Ge": 14.0, "Sb": 14.0, "Te": 64.0}, "method": "One cell of this glass, which learned potentials quenched from the melt and DFT then relaxed. One cell's values scatter about the glass's. The melts were cooled under a load, which was chosen to bring six trial glasses near their measured densities. So fast a quench leaves more disorder than a real glass has, and the composition may really crystallise or unmix. VASP then calculated the cells in r²SCAN+rVV10 at one k-point, without spin. A cell counts as relaxed if no force is over 0.15 eV/Å. A learned potential proposes how the ions follow a strain or a field, and directions in which it slides are pinned. That can leave one cell's modulus a fifth too high. The moduli are Voigt's averages, an upper bound. Neighbours are counted within 0.4 Å of the sum of their covalent radii but not across four-membered rings, and their means are over the atoms. The mean bond length averages each kind of bond's median. The formation energy is from the elements' crystals and molecules, whose runs had their own cutoff and k-meshes, with no correction. The electrons' responses are plain r²SCAN's. The spectrum is of independent electrons on a finer mesh, with the empty bands raised by HSE06's shift. Tauc's line is fitted where α is 100,000 to 400,000 per cm. The index is at 1550 nm, from that spectrum alone. The index leaves out the defects' absorption, below the Tauc gap or under 0.25 eV in r²SCAN. A nearly gapless cell's index can be a fifth from the others'.", "check_against_measurements": {"summary": "Against measurements on chalcogenide films and glasses, this method's mean error, and its root-mean-square error in a change, were: density 3% low and 4% (32 cases, and 1 with no value); Young's modulus 14% low and 20% (32 cases); index 7% high and 11% (18 cases); dielectric constant κ 4% high and 24% (8 cases, and 2 with no value); Tauc gap 22% low and 29% (27 cases). Over amorphous materials of all sorts, they were 1% high and 2% for 50 bond lengths, and 1% high and 13% for 53 coordination numbers. Between like materials the Tauc gap did no better than predicting no change. There were too few cases to judge dielectric constant κ. No formation energy or thermal conductivity was compared.", "properties": {"density": {"bar": "met", "least_change_taken_as_resolved": "10%"}, "Young's modulus": {"bar": "missed, with an error in a change of 20%, against a bar of 13% and 44% for predicting no change", "least_change_taken_as_resolved": "22%"}, "refractive index": {"bar": "missed, with an error in a change of 11%, against a bar of 3.5% and 22% for predicting no change", "least_change_taken_as_resolved": "13%"}, "mean bond length": {"bar": "missed, with an error in a change of 2.7% among films, against a bar of 2% and 22% for predicting no change", "least_change_taken_as_resolved": "4%"}, "mean coordination number": {"bar": "missed, with an error in a change of 13% (15% among films), against a bar of 10% and 69% for predicting no change", "least_change_taken_as_resolved": "17%"}}, "failed": {"Tauc gap, between like materials": "an error in a change of 29%, against a bar of 9% and 24% for predicting no change"}}, "atoms_in_the_cell": {"As": 8, "Ge": 14, "Sb": 14, "Te": 64}, "density_g_per_cm3": 5.551, "youngs_modulus_gpa": 20.545, "mean_coordination": 2.6, "mean_bond_length_angstrom": 2.764, "formation_energy_ev_per_atom": 0.045, "refractive_index": 4.533, "tauc_gap_ev": 0.74, "bulk_modulus_gpa": 17.311, "shear_modulus_gpa": 7.889, "hse06_gap_between_levels_at_gamma_ev": 0.792, "failures": ["It gave no response to a field. The electrons didn't reach self-consistency."], "structure_from_the_learned_potential": {"cubic_cell_side_angstrom": 14.957, "positions_angstrom": {"As": [[10.235, 6.781, 4.172], [3.125, 8.882, 10.045], [12.66, 6.807, 1.408], [5.67, 11.34, 4.144], [13.013, 0.369, 12.593], [13.045, 2.287, 0.693], [2.753, 1.203, 12.452], [14.074, 0.187, 14.83]], "Ge": [[1.86, 12.407, 13.765], [1.794, 9.636, 6.113], [7.877, 10.138, 4.012], [9.278, 12.489, 10.619], [6.178, 4.262, 2.68], [6.801, 2.609, 8.161], [11.891, 3.198, 4.09], [3.802, 7.275, 13.888], [3.158, 2.745, 5.243], [9.95, 3.924, 7.648], [11.436, 7.394, 12.981], [14.325, 0.023, 5.358], [1.527, 5.946, 6.433], [5.711, 4.606, 11.875]], "Sb": [[9.111, 13.043, 1.573], [3.153, 1.729, 9.819], [4.206, 6.977, 4.131], [14.389, 11.55, 7.436], [5.501, 11.776, 0.239], [10.59, 14.582, 13.385], [1.011, 13.059, 2.805], [4.551, 12.68, 10.999], [13.451, 12.482, 11.581], [4.691, 14.267, 7.133], [12.984, 7.883, 9.435], [0.428, 8.475, 13.081], [7.096, 10.743, 8.007], [9.093, 5.43, 10.802]], "Te": [[5.774, 0.129, 9.736], [0.645, 3.55, 9.363], [9.971, 11.615, 3.809], [3.563, 11.533, 8.608], [1.287, 7.854, 8.252], [2.705, 12.803, 5.022], [14.918, 3.858, 6.476], [6.4, 7.169, 11.844], [7.091, 11.217, 11.373], [7.699, 2.964, 11.538], [6.381, 13.425, 2.522], [10.518, 5.315, 1.976], [5.39, 7.783, 9.223], [2.972, 13.817, 0.698], [2.029, 9.792, 1.688], [12.482, 1.543, 6.274], [5.66, 1.706, 5.71], [10.866, 11.714, 12.634], [12.499, 8.091, 3.707], [8.161, 2.303, 14.944], [12.532, 13.46, 1.227], [4.222, 4.34, 9.783], [1.526, 7.214, 0.684], [8.011, 10.269, 14.878], [2.252, 6.752, 11.679], [7.033, 12.965, 6.154], [10.784, 0.275, 2.604], [14.522, 11.427, 14.466], [6.281, 5.773, 0.517], [3.448, 10.418, 12.961], [1.148, 7.531, 4.397], [12.607, 13.281, 8.912], [0.909, 3.043, 12.689], [11.415, 4.076, 9.82], [3.674, 3.577, 2.71], [1.536, 13.931, 11.587], [11.719, 8.915, 0.105], [9.124, 1.54, 7.144], [4.78, 9.323, 2.091], [11.811, 2.739, 13.317], [6.623, 13.813, 13.409], [7.938, 8.385, 2.037], [8.031, 2.4, 2.757], [8.324, 8.832, 6.198], [9.676, 0.104, 10.729], [11.55, 5.236, 5.978], [4.477, 9.024, 6.129], [7.737, 5.248, 7.895], [0.444, 0.875, 3.166], [14.44, 0.978, 9.234], [14.321, 4.27, 3.566], [9.838, 11.38, 8.369], [0.469, 3.488, 0.484], [10.527, 8.499, 10.769], [13.458, 12.53, 4.919], [14.616, 10.009, 10.501], [5.679, 1.149, 14.715], [1.166, 14.628, 7.264], [3.994, 5.119, 6.395], [13.7, 6.241, 12.448], [4.226, 4.462, 14.094], [7.015, 6.023, 4.383], [12.592, 9.369, 7.003], [9.75, 5.568, 13.634]]}}, "structure_relaxed_by_dft": {"cubic_cell_side_angstrom": 15.091, "positions_angstrom": {"As": [[10.492, 7.198, 4.366], [2.987, 8.897, 10.149], [12.771, 6.711, 1.518], [5.812, 11.555, 4.293], [13.063, 0.167, 12.611], [13.337, 2.285, 0.579], [2.869, 1.171, 12.438], [14.202, 0.086, 14.809]], "Ge": [[1.844, 12.621, 13.811], [1.917, 9.646, 6.198], [8.055, 10.422, 4.126], [9.231, 12.626, 10.777], [6.43, 4.264, 2.818], [6.549, 2.525, 7.782], [11.765, 3.389, 4.344], [3.769, 7.405, 14.115], [3.12, 2.76, 5.223], [9.904, 4.231, 7.666], [11.733, 7.004, 12.94], [14.368, 0.083, 5.452], [1.64, 5.906, 6.466], [5.76, 4.712, 12.105]], "Sb": [[9.117, 13.391, 1.603], [3.246, 1.839, 9.807], [4.434, 7.011, 4.283], [14.506, 11.753, 7.639], [5.413, 11.89, 0.362], [10.653, 14.702, 13.526], [0.982, 13.173, 2.839], [4.589, 12.735, 11.06], [13.524, 12.709, 11.69], [4.48, 14.184, 7.192], [13.079, 7.851, 9.365], [0.11, 8.391, 13.16], [7.165, 10.795, 8.147], [9.083, 5.31, 10.96]], "Te": [[6.021, 0.185, 9.444], [0.907, 3.605, 9.384], [10.043, 12.051, 3.849], [3.51, 11.613, 8.734], [1.225, 7.792, 8.321], [2.736, 12.701, 4.964], [15.016, 3.927, 6.357], [6.469, 7.273, 11.951], [7.065, 11.261, 11.518], [7.598, 2.891, 11.795], [6.327, 13.608, 2.618], [10.437, 5.654, 2.206], [5.335, 7.927, 9.369], [2.893, 14.001, 0.677], [2.032, 9.808, 1.589], [12.275, 1.387, 6.233], [5.456, 1.339, 5.537], [10.876, 11.881, 12.768], [12.652, 8.414, 3.516], [8.14, 2.26, 15.088], [12.648, 13.556, 1.176], [4.399, 4.429, 9.932], [1.521, 7.193, 0.68], [8.099, 10.6, 0.111], [2.299, 6.863, 11.865], [6.974, 13.046, 6.28], [11.066, 0.425, 2.427], [14.713, 11.512, 14.518], [6.55, 5.786, 0.66], [3.566, 10.722, 12.988], [1.335, 7.522, 4.459], [12.692, 13.525, 9.025], [1.172, 3.148, 12.73], [11.313, 3.852, 9.836], [3.884, 3.624, 2.758], [1.429, 14.144, 11.656], [12.207, 8.694, 14.862], [8.939, 2.121, 6.533], [4.758, 9.288, 2.166], [12.104, 2.867, 13.35], [6.555, 13.872, 13.62], [8.024, 8.699, 2.144], [8.183, 2.295, 2.787], [8.524, 9.027, 6.278], [9.59, 0.122, 10.905], [11.675, 5.538, 6.186], [4.609, 9.031, 6.304], [7.912, 5.712, 8.387], [0.461, 0.854, 3.245], [14.599, 1.172, 9.275], [14.222, 4.327, 3.659], [9.89, 11.473, 8.561], [0.771, 3.208, 0.357], [10.612, 8.284, 10.922], [13.612, 12.65, 5.078], [14.536, 9.9, 10.653], [5.641, 1.102, 14.912], [1.105, 14.924, 7.394], [4.1, 5.005, 6.542], [13.988, 6.004, 12.159], [4.373, 4.678, 14.401], [7.252, 5.984, 4.588], [12.74, 9.564, 7.085], [10.381, 5.023, 14.058]]}}, "run_times": ["melt and quench on a learned NEP in LAMMPS, and an anneal on PET-MAD-S 1.6, 6 runs (100 atoms): 1,112 to 1,157 s each on 4 vCPUs (AMD EPYC).", "r²SCAN+rVV10 relaxation in VASP, 6 runs (100 atoms): 993 to 1,723 s each on 16 vCPUs (AMD EPYC).", "r²SCAN response to a field in VASP, with no result, 3 runs: 124 to 11,219 s each on 16 vCPUs (AMD EPYC).", "r²SCAN+rVV10 elastic constants in VASP, 6 runs (100 atoms): 860 to 1,902 s each on 16 vCPUs (AMD EPYC, Intel Xeon).", "HSE06 levels in VASP, 4 runs (100 atoms): 244 to 278 s each on 16 vCPUs (AMD EPYC, Intel Xeon).", "r²SCAN optical spectrum in VASP, 4 runs (100 atoms): 575 to 871 s each on 16 vCPUs (AMD EPYC).", "r²SCAN response to a field in VASP (100 atoms): 4,563 s on 16 vCPUs (AMD EPYC).", "r²SCAN+rVV10 force constants in VASP (100 atoms): 959 s on 16 vCPUs (AMD EPYC)."]}